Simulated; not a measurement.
{"formula": "Li4PuO4", "space_group": "C2/m", "property": "relaxed structure and formation energy", "method": {"name": "r²SCAN+U (U = 1 eV on Pu)", "program": "dft", "known_error": "On 18 oxides and halides of Np and Pu in our tests, each left out of the fit of its elements' energies, it missed measured formation enthalpies by 0.04 eV per atom on average, but, partly against estimated enthalpies, it put some halides 0.05 to 0.27 too low."}, "notes": ["A learned potential took the relaxation's first steps, and DFT finished it. No distortion of lower symmetry was looked for, except any that an order of spins or orbitals brings, so the crystal may be unstable against one.", "The values with spin–orbit coupling rest on a further run, with no atom moved and the spins started along c. All the others leave it out.", "The hull is built from a list of measured and predicted phases of these elements, in the same method. Most of those were relaxed by a learned potential and then loosely by DFT, which in a few left the potential's cell as it was.", "The energies of the metals with a U, and of O₂, F₂ and Cl₂, each have a shift that is fitted to measured formation enthalpies.", "The density takes Pu's mass number as 244.", "A label such as Li1 counts that element's sites, in the structure's order.", "The formation energy is relative to bcc Li, Pu's fitted energy and O₂'s fitted energy.", "Our list of phases has no other structure of this formula, so none was compared.", "The moments on plutonium are the spins alone, without the orbital moment, which opposes the spin and is usually as large or larger. The real moments on plutonium, and their order, may be quite different, or they may vanish.", "Plutonium has no stable isotope, so this crystal is radioactive.", "Its gap is called direct or indirect in the zone of the magnetic cell, which is twice as large as the crystal's primitive cell and folds its bands.", "The formation energy isn't corrected for spin–orbit coupling.", "In our tests on NpO₂ and PuO₂, the gap in r²SCAN+U was 0.9 to 1.4 eV too narrow (against the measured gaps in McCleskey et al., J. Appl. Phys. 113, 013515, 2013).", "With spin–orbit coupling a gap in r²SCAN+U is usually too narrow, so it needn't be nearer the real one than the gap without.", "r²SCAN+U can choose the wrong magnetic order, or give one to a crystal that really has none."], "caution": "Some of these results are doubtful; see the notes after them.", "structure": {"cell": {"a": 10.295, "b": 3.282, "c": 7.574, "beta": 124.14}, "sites": [["Li", "4i", 0.1992, 0, 0.8112], ["Li", "4i", 0.3542, 0, 0.6073], ["Pu", "2a", 0, 0, 0], ["O", "4i", 0.2196, 0, 0.3067], ["O", "4i", 0.4156, 0, 0.1183]], "relaxed_in": "r²SCAN+U (U = 1 eV on Pu)", "before_relaxation": {"source": "a calculated one from the Alexandria database", "space_group": "C2/m", "cell": {"a": 10.402, "b": 3.285, "c": 7.602, "beta": 124.1}, "sites": [["Li", "4i", 0.2005, 0, 0.8137], ["Li", "4i", 0.356, 0, 0.6087], ["Pu", "2a", 0, 0, 0], ["O", "4i", 0.218, 0, 0.3031], ["O", "4i", 0.4173, 0, 0.1201]]}}, "values": {"formation_energy_eV_per_atom": -2.453, "energy_above_hull_meV_per_atom": 105, "band_gap_eV": 2.16, "gap_is_direct": true, "least_direct_gap_eV": 2.16, "density_g_per_cm3": 5.26, "volume_Å3_per_atom": 11.77, "magnetic_order": "antiferromagnetic", "kind_of_order_is_decided_in_this_method": true, "net_moment_μB_per_formula_unit": 0.0, "band_gap_with_spin_orbit_eV": 1.89, "dimensions_of_bonding": 3, "is_polar": false, "nearest_neighbours_Å": {"Li–O": 1.89, "Pu–O": 2.15}, "neighbours": {"Li1": "5 O (1 at 2.13, 2 at 2.24 and 2 at 2.25 Å) [LiO₅ square pyramid]", "Li2": "4 O (1 at 1.89, 2 at 2.06 and 1 at 2.10 Å) [LiO₄, with angles of 96, 103, 105 and 148°]", "Pu": "6 O (2 at 2.15 and 4 at 2.26 Å) [PuO₆ octahedron]", "O1": "5 Li (1 at 1.89, 2 at 2.06 and 2 at 2.24 Å) and 1 Pu at 2.15 Å", "O2": "4 Li (1 at 2.10, 1 at 2.13 and 2 at 2.25 Å) and 2 Pu at 2.26 Å"}, "shortest_distances_of_other_pairs_Å": {"Li–Li": 2.45, "Li–Pu": 2.96, "Pu–Pu": 3.28}, "lowest_mixture_of_other_formulas": [{"formula": "Li2O", "space_group": "Fm-3m", "share_of_atoms": 0.667, "formation_energy_eV_per_atom": -2.031, "structure_is_from": "the Materials Project"}, {"formula": "PuO2", "space_group": "Fm-3m", "share_of_atoms": 0.333, "formation_energy_eV_per_atom": -3.613, "structure_is_from": "the Materials Project"}], "energy_above_that_mixture_meV_per_atom": 105}, "notes_on_the_results": {"notes": ["Through its 5 O, Li1 shares edges with 5 Li and 3 Pu, and corners with 7 Li (Li–O–Li 102 to 174°) and 2 Pu. Through its 4 O, Li2 shares edges with 3 Li and 2 Pu, and corners with 9 Li (Li–O–Li 102 to 174°) and 1 Pu. Through its 6 O, Pu shares edges with 10 Li and 2 Pu, and corners with 6 Li.", "Occupations of the f shells' natural orbitals, out of 1 for each spin, with U = 1 eV on Pu: Pu, majority 0.99 × 3, 0.98, 0.22, 0.15 × 2 and minority 0.15, 0.11 × 2, 0.06, 0.05, 0.04, 0.01. These 5f orbitals are found without spin–orbit coupling, which would mix them, so the real states are combinations of them.", "The electrons with a U may settle in several states, and this is the lowest that a search found in this cell."]}, "run_times": {"relaxation_and_ground_state": ["The learned potential PET-OMat, first guess at the structure, which DFT may not use (9 atoms): 8 s on 4 vCPUs (AMD EPYC).", "r²SCAN+U single point, 13 runs (spin-polarised): from 14 s (18 atoms, 30 k-points, light settings) to 46 s (18 atoms, 36 k-points, light settings) on 4 vCPUs (Intel Xeon), summing to 5.2 min.", "r²SCAN+U single point, 4 runs (spin-polarised): from 21 s (9 atoms, 400 k-points) to 47 s (36 atoms, 32 k-points, light settings) on 16 vCPUs (Intel Xeon), summing to 2.1 min.", "r²SCAN+U search for the lowest filling of the orbitals, 2 runs (spin-polarised, light settings): 15 s (9 atoms, 24 k-points) and 24 s (18 atoms, 18 k-points) on 4 vCPUs (Intel Xeon).", "r²SCAN+U relaxation, 2 runs (spin-polarised): 24 s (9 atoms, 108 k-points, 8 steps) and 3.4 min (18 atoms, 210 k-points, 6 steps) on 16 vCPUs (Intel Xeon).", "r²SCAN+U single point with band energies, 3 runs (18 atoms, spin-polarised): from 10 s (36 k-points, bands at 12 k-points) to 81 s (210 k-points, bands at 190 k-points) on 16 vCPUs (Intel Xeon), summing to 2.2 min.", "r²SCAN+U+SOC single point with band energies, 2 runs (18 atoms, 36 k-points): 50 s (bands at 12 k-points) and 7.2 min (with a search for the band edges over many further k-points) on 16 vCPUs (Intel Xeon).", "Together these used 4.7 vCPU-hours."]}}